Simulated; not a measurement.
{"material": "amorphous Zr₈₅La₁₅ oxynitride with 20% N", "nominal_atomic_percent": {"La": 5.45, "N": 12.73, "O": 50.91, "Zr": 30.91}, "how_its_cells_were_made": "The learned potential PET-MAD-S 1.6 cooled 6 melts of about 100 atoms (starting temperature 3800 to 4400 K) at 84 to 290 K/ps, with its pressure corrected to DFT's, to 45% of their starting temperature, and then to 300 K in a few ps. VASP, in r²SCAN+rVV10 without spin, then relaxed each glass's atoms and volume at 0 K. Springs kept the hot anions from pairing. So fast a quench leaves more disorder than a real glass has, and the composition may really crystallise or unmix.", "cell": "Number 4 of 6. One cell's values scatter about the glass's.", "atoms_in_the_cell": {"La": 6, "N": 12, "O": 51, "Zr": 30}, "structure": {"method": "A learned potential's quench, last relaxed in r²SCAN+rVV10 by our DFT code.", "cubic_cell_side_angstrom": 11.026, "positions_angstrom": {"La": [[6.07, 0.23, 2.41], [2.02, 9.2, 4.1], [6.5, 3.24, 8.0], [0.43, 9.16, 10.06], [2.57, 3.5, 7.36], [2.87, 5.5, 2.93]], "N": [[4.51, 9.69, 9.27], [8.44, 10.41, 5.8], [7.07, 8.35, 7.08], [7.53, 1.66, 10.16], [4.32, 6.96, 10.04], [6.63, 6.07, 4.94], [8.72, 0.44, 3.23], [8.31, 3.52, 5.37], [1.95, 10.37, 8.55], [1.07, 0.4, 3.0], [10.21, 10.85, 8.41], [2.0, 7.56, 0.32]], "O": [[6.38, 0.28, 7.75], [2.31, 1.46, 5.9], [10.64, 8.7, 3.44], [4.2, 6.93, 4.34], [7.89, 8.25, 2.28], [8.8, 7.7, 4.99], [6.22, 5.79, 7.64], [8.35, 3.19, 2.28], [8.82, 4.69, 0.14], [10.4, 3.24, 8.9], [6.58, 5.71, 2.17], [0.67, 3.75, 5.96], [1.26, 7.09, 4.96], [9.76, 10.15, 0.66], [4.73, 3.71, 6.43], [10.47, 1.91, 0.16], [10.91, 2.76, 2.78], [6.57, 9.98, 0.57], [2.69, 3.45, 4.1], [5.99, 4.19, 10.32], [2.2, 10.38, 0.15], [2.73, 4.12, 9.73], [1.36, 9.61, 6.22], [8.71, 5.12, 8.06], [3.9, 4.75, 0.99], [5.79, 2.58, 1.38], [6.98, 7.16, 10.48], [9.73, 7.48, 10.48], [6.24, 1.12, 5.0], [6.45, 9.36, 4.06], [4.5, 2.04, 9.11], [4.15, 9.97, 5.91], [4.76, 7.45, 1.71], [4.47, 7.61, 7.29], [10.52, 1.5, 5.72], [3.58, 9.75, 2.27], [4.57, 0.68, 0.26], [10.11, 5.79, 5.98], [1.56, 1.8, 8.74], [1.87, 7.7, 8.43], [2.41, 2.07, 0.36], [9.08, 5.54, 3.14], [0.33, 4.83, 0.11], [8.55, 2.15, 7.53], [5.42, 3.73, 3.78], [2.74, 5.7, 6.75], [4.06, 1.19, 3.16], [10.12, 7.86, 7.65], [7.66, 9.52, 9.39], [0.56, 5.56, 2.77], [0.59, 5.47, 8.59]], "Zr": [[6.07, 7.38, 3.37], [9.82, 3.76, 6.77], [0.96, 3.11, 10.27], [8.86, 9.42, 7.6], [0.81, 6.7, 6.94], [7.96, 6.52, 6.49], [2.73, 0.52, 1.82], [7.44, 3.18, 0.48], [9.39, 1.48, 9.29], [4.35, 2.97, 0.0], [6.18, 10.19, 6.07], [1.02, 2.3, 4.47], [8.47, 1.35, 5.14], [10.3, 0.74, 1.95], [3.67, 8.66, 0.38], [10.45, 6.75, 4.07], [2.4, 6.23, 9.89], [3.08, 0.51, 9.68], [5.56, 5.99, 0.41], [9.84, 5.64, 9.69], [3.17, 9.16, 7.5], [4.74, 5.96, 6.17], [6.18, 0.01, 9.79], [4.47, 2.4, 4.72], [8.73, 9.4, 3.89], [8.21, 8.71, 0.34], [0.84, 0.32, 7.16], [10.13, 4.4, 1.87], [7.34, 4.43, 3.77], [5.9, 7.87, 8.81]]}}, "density": {"method": "The volume that VASP's r²SCAN+rVV10 gave after the learned potential's quench.", "known_error": "It was 4% from the measured density (root mean square) in 45 oxide glasses and dense films.", "g_per_cm3": 5.64}, "thermal_conductivity": {"method": "Calculated by the harmonic theory of Allen and Feldman, in r²SCAN+rVV10 without spin, by our plane-wave PAW DFT code. That relaxed the cell's atoms again at its volume, to 0.003 eV/Å, and found its force constants by perturbation theory, at 500 eV and Γ. They were interpolated to 4×4×4 wavevectors, with the long-ranged forces of the Born charges. A mode's diffusivity sums its couplings to the others by the heat flux, and we gave that sum's delta function a Gaussian's standard deviation of 1.1 meV, which is four spacings of the lower half of the modes. The modes have Bose–Einstein statistics, and the structure is frozen at every temperature. Anharmonicity, the long free paths of sound waves, any electrons' heat and a film's interfaces are left out.", "known_error": "It usually reads low, and it failed its check on films. For about 55 bulk oxide glasses at room temperature, it gave a median 0.8 of the measured value, and 0.65 to 1.1 for eight in ten. About a quarter of those were measured as diffusivities, which we multiplied by our own heat capacities. For 19 oxide and nitride films the median was 0.8 too, but that range was 0.5 to 1.6, and it predicted the changes between one laboratory's films no better than assuming none. In–Zn and In–Ga–Zn oxides read 0.45 to 0.75, and no oxide of Hf or Zr could be checked. Other temperatures are nearly unchecked, and the cold values can be much lower still, as Si₃N₄'s was at 100 K.", "at_300_k_w_per_m_k": 0.917, "along_x_y_and_z_at_300_k_w_per_m_k": [0.928, 0.932, 0.889], "by_temperature_w_per_m_k": {"100 K": 0.467, "150 K": 0.647, "200 K": 0.773, "250 K": 0.858, "300 K": 0.917, "400 K": 0.987, "500 K": 1.03, "600 K": 1.05}}, "dielectric_response": {"method": "Perturbation theory in r²SCAN+rVV10 by our DFT code, on a shifted 2×2×2 mesh, with the ions' part from the harmonic modes at Γ. One soft mode can dominate that part in a cell.", "known_error": "These weren't themselves checked against measurements. In 356 oxide cells both constants were a median 2% above those of a method in VASP, whose static constant erred by about 25% against measured oxides. That one was 1.6 to 1.8 times too high for five of nine films with much La or Zr, and only 0.4 to 0.6 of the four highest measured constants, those of Nb₂O₅, SrTa₂O₆, LaLuO₃ and a bismuth borate.", "electronic_dielectric_constant": 5.21, "static_dielectric_constant": 31.3, "mean_born_charges_e": {"La": 4.35, "N": -3.32, "O": -2.7, "Zr": 5.05}}, "notes_on_the_results": {"remarks": ["1 of the 6 melts showed Bragg peaks at first, and ended amorphous only when cooled again, faster."]}, "run_times": ["r²SCAN+rVV10 relaxation, perturbation theory with a field and Allen–Feldman sums in our DFT code (99 atoms): 601 s on 16 vCPUs (AMD EPYC)."]}